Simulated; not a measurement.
{"step": "CHCHCH* → CHCHC* + H*", "face": "RuAl(100)", "about": "Part of a network of reactions for the thermal atomic layer deposition of RuAl on itself. The slab was cut from the crystal at rev-vdW-DF2's lattice (a = 2.993 Å), and is 8.8 Å thick, with its lowest 57% of atoms held and Al outermost. In rev-vdW-DF2 it had the lowest surface energy of 8 endings of 5 low-index faces that aren't polar, each in its smallest cell, at chemical potentials midway between those of the film's equilibria with its two neighbouring solids. In rev-vdW-DF2's tests of this slab with Cl, CO and an adatom, a finer k-mesh than the energies' moved an energy of adsorption by up to 0.02 eV (0.9%), a wider cell (where the site was the same) by 0.02 eV (0.9%), and more held layers by 0.02 eV (1.2%), where the percentages are of those energies' mean size.", "method": "Plane-wave PAW DFT in our DFT code. rev-vdW-DF2 made the structures and vibrations, from starts that learned potentials proposed, and r²SCAN+rVV10, optB88-vdW and RPBE are single points on those structures. optB88-vdW is close kin to rev-vdW-DF2, so their agreement shows little, and RPBE has no dispersion, so it binds large fragments too weakly. A star marks what is adsorbed. Each fragment is alone in its cell on a clean face, where a film that grows is crowded and rough. Energies are electronic, with no zero-point energy unless they say so. The slab is Al48Ru36, with its lowest 48 atoms held, in a cell of 1.07 nm² by 25 Å, with a dipole correction. Its k-mesh is 2×2 shifted for structures and 3×3 for energies, which are extrapolated from a Gaussian smearing of 0.2 eV. Each energy had a search for lower electronic states. rev-vdW-DF2's also tested for a magnet, and the other methods have spin only where it found one. Wavenumbers are with the slab held still, so by the reduced mass the stretch of a bond to one of its atoms is too low, by up to about half where that atom is much the lighter. Reactants and products are each at their lowest found, and apart, from runs that aren't among those timed here. Atoms count as bonded within 1.22 times the sum of their covalent radii plus 0.1 Å, and hollows of different stacking aren't told apart.", "search": "The learned potential PET-MAD began 18 scans and 40 guesses with the bonds half made, and refined the lowest, which it also tried at 24 other places. Another learned potential climbed from 32 copies of the lowest tops. DFT tried 4 of the lowest paths, and a lower one may exist. Moves between sites and conformers are taken to be faster than the step. One calculator jumped between all these structures, which is the likely cause of any warning on its trajectory's energy.", "known_errors": ["Against 15 barriers of small molecules on Ru, Rh, Ir and NiAl, derived from measurements (three are those of functionals that match molecular beams, one of them RPBE), the mean absolute error was 0.41 eV (46% of the mean size) in rev-vdW-DF2, 0.50 (55%) in r²SCAN+rVV10, 0.35 (39%) in optB88-vdW and 0.16 (18%) in RPBE. On average rev-vdW-DF2 put the 7 from the gas 0.56 eV (77%) too low, the 5 splittings on the surface 0.29 eV (31%) too low and the 3 recombinations 0.28 eV (22%) too high. In rev-vdW-DF2, 29 differences between them of over 0.2 eV (0.87 on average) were 58% off, and 86% had the right sign. So rev-vdW-DF2 missed our pass mark (0.2 eV and 25%, with differences under 50% off and 85% right in sign). RPBE met it. Trends between faces are barely tested. No measured case had a halogen, a precursor or a large ligand, or was on Mo or a silicide.", "A random 162 steps were searched again on PET-MAD alone, about three times as hard and from another seed. In rev-vdW-DF2 its top was over 0.1 eV lower (about 14% of a typical barrier) in 24, and that much higher in 11. Only 10 of the lower ones were converged saddles that lead to the products, and those were at most 0.5 eV lower.", "As a test of the program alone, VASP made r²SCAN+rVV10 single points on the same structures for 1099 steps of smaller fragments without spin. Its barriers differed from our DFT code's by a mean 0.004 eV (0.6% of their mean size), and by at most 0.03."], "outcome": "The top is a saddle that was converged on DFT's forces, with a negative curvature along its mode. DFT relaxations from its two sides gave the structures before and after it. Those could stop at 0.05 eV/Å, so either may be a shelf and no true minimum.", "top_above_the_reactants_eV": {"rev-vdW-DF2": 1.54, "r²SCAN+rVV10": 1.58, "optB88-vdW": 1.63, "RPBE": 1.7, "range": "0.16 eV, 10% of their mean size (0.09 eV without RPBE)"}, "reaction_energy_eV": {"rev-vdW-DF2": 0.81, "r²SCAN+rVV10": 0.97, "optB88-vdW": 0.78, "RPBE": 0.84, "range": "0.19 eV, 22% of their mean size (0.19 eV without RPBE)", "signs": "agree"}, "rates": {"about": "By transition-state theory, at kT/h over the highest in free energy of the top and the two sides, with no tunnelling, diffusion or count of equivalent paths. Where two fragments meet, a constant is per site, and is to be multiplied by both coverages. The adsorbate's atoms vibrate harmonically on a rigid slab, with imaginary modes and those under 50 cm⁻¹ raised to that, which understates the entropy of what is loosely bound.", "°C": [200, 300, 400], "forward": {"rev-vdW-DF2_zero_point_change_to_the_top_eV": -0.14, "rev-vdW-DF2_prefactor_over_the_top_at_300_°C_per_s": "7.5e+12", "log10_rate_constant_per_s": {"rev-vdW-DF2": [-2.1, 0.6, 2.4], "r²SCAN+rVV10": [-2.5, 0.2, 2.1], "optB88-vdW": [-3.0, -0.2, 1.8], "RPBE": [-3.7, -0.8, 1.3], "range": [1.6, 1.4, 1.1], "range_without_RPBE": [0.9, 0.8, 0.6]}}, "backward": {"rev-vdW-DF2_zero_point_change_to_the_top_eV": -0.03, "rev-vdW-DF2_prefactor_over_the_top_at_300_°C_per_s": "6.7e+12", "log10_rate_constant_per_s": {"rev-vdW-DF2": [5.3, 6.6, 7.6], "r²SCAN+rVV10": [6.6, 7.7, 8.5], "optB88-vdW": [4.1, 5.7, 6.8], "RPBE": [4.0, 5.6, 6.7], "range": [2.6, 2.1, 1.8], "range_without_RPBE": [2.5, 2.0, 1.7]}}}, "in_rev-vdW-DF2": {"apart": {"CHCHCH*": "C to 2 Al (×2)", "CHCHC*": "C to 2 Al and 1 Ru; C to 2 Al", "H*": "H to 1 Al"}, "along_the_path": {"before": {"eV_against_the_top_on_the_structures_mesh": -1.54, "parting_C5–H6_Å": 1.1, "bonded": "C to 2 Al (×2)"}, "top": {"eV_against_the_top_on_the_structures_mesh": 0.0, "parting_C5–H6_Å": 1.8, "bonded": "C to 1 Al (×2); C to 3 Al and 1 Ru; H to 1 Al"}, "after": {"eV_against_the_top_on_the_structures_mesh": -0.34, "parting_C5–H6_Å": 2.88, "bonded": "C to 1 Al (×2); C to 2 Al and 1 Ru; H to 1 Al"}}, "at_the_top": {"bonds_to_the_slab_Å": {"C1–Al(s)": [1.99], "C3–Al(s)": [2.26], "C5–Al(s)": [1.92, 2.34, 2.37], "C5–Ru(s)": [2.2], "H6–Al(s)": [1.67]}, "own_bonds_Å": {"C1–H2": 1.1, "C1–C3": 1.4, "C3–H4": 1.1, "C3–C5": 1.46}, "bader_charge_e": -2.58, "bader_charges_e": {"C1": -0.7, "H2": 0.0, "C3": -0.29, "H4": 0.02, "C5": -1.08, "H6": -0.54}, "work_function_eV": {"clean": 3.36, "with_it": 3.71}, "d_band_centre_of_the_bonded_atoms_when_clean_eV": -1.24, "largest_move_of_a_slab_atom_Å": 0.2, "wavenumbers_cm-1": "751i 150 260 301 334 468 478 589 722 742 886 1023 1117 1250 1317 1596 2959 2994", "structure_Å": "C1 0.00 0.00 1.87; H2 0.60 -0.44 2.68; C3 -0.33 1.35 1.96; H4 -0.08 1.96 2.84; C5 -1.25 1.89 0.97; H6 -2.77 1.31 1.73; Al(s) -0.71 -0.78 0.18; Al(s) 0.92 1.71 0.11; Ru(s) -1.20 1.35 -1.16; Al(s) -1.68 3.57 0.12; Al(s) -3.28 0.96 0.18"}}, "run_times": ["a search for a fragment's poses with the learned potential PET-MAD (90 atoms): 310 s on 16 vCPUs (AMD EPYC).", "a search for a step's saddles with the learned potential PET-MAD (90 atoms): 1,006 s on 16 vCPUs (AMD EPYC).", "rev-vdW-DF2 search for a saddle and its ends in our DFT code, with the learned potential PET-MAD choosing the steps, 2 runs (90 atoms): 638 to 914 s each on 16 vCPUs (AMD EPYC).", "rev-vdW-DF2 relaxation of a slab in our DFT code (84 atoms): 28 s on 16 vCPUs (AMD EPYC).", "rev-vdW-DF2 single point on a slab in our DFT code, with a search for lower electronic states, 3 runs (84 to 90 atoms): 19 to 293 s each on 16 vCPUs (AMD EPYC).", "r²SCAN+rVV10 single point on a slab in our DFT code, with a search for lower electronic states, 2 runs (84 to 90 atoms): 89 to 160 s each on 16 vCPUs (AMD EPYC).", "optB88-vdW single point on a slab in our DFT code, with a search for lower electronic states, 2 runs (84 to 90 atoms): 42 to 65 s each on 16 vCPUs (AMD EPYC).", "RPBE single point on a slab in our DFT code, with a search for lower electronic states, 2 runs (84 to 90 atoms): 21 to 49 s each on 16 vCPUs (AMD EPYC).", "searches for saddles and their ends with a learned potential, and not DFT (90 atoms): 21 s on one shared H100.", "rev-vdW-DF2 force constants of an adsorbate by finite differences in our DFT code (90 atoms): 519 s on 16 vCPUs (AMD EPYC)."]}